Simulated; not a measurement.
{"formula": "PbVSbO6", "space_group": "P312", "property": "effective masses", "method": {"name": "r²SCAN without spin–orbit coupling or phonons, as the bare bands' conductivity masses, averaged over each edge's carriers at 300 K", "program": "The DFT code and BoltzTraP2 26.3.1"}, "notes": ["A carrier's mass is the harmonic mean over directions.", "The distance to the next band is the least at one k-point, among the states within 0.1 eV of the edge.", "Spin–orbit coupling on its heavy atoms can change the masses markedly."], "caution": "Some of these results are doubtful; see the notes after them.", "structure": {"cell": {"a": 5.18, "c": 5.3}, "sites": [["Pb", "1a", 0, 0, 0], ["V", "1d", "1/3", "2/3", 0.5], ["Sb", "1f", "2/3", "1/3", 0.5], ["O", "6l", 0.0142, 0.3948, 0.7035]], "relaxed_in": "r²SCAN", "starting_structure": "a calculated one from the Alexandria database"}, "values": {"electron_mass_mₑ": 1.4, "electron_masses_by_direction_mₑ": {"in the ab plane": 0.97, "along c": 31}, "electron_density_of_states_mass_mₑ": 2.9, "effective_density_of_conduction_states_at_300_K_per_cm3": 1.2e+20, "conduction_bottom_at": "Γ", "distance_to_the_next_conduction_band_eV": 0.51, "hole_mass_mₑ": 0.7, "hole_masses_by_direction_mₑ": {"in the ab plane": 0.87, "along c": 0.5}, "hole_density_of_states_mass_mₑ": 0.7, "effective_density_of_valence_states_at_300_K_per_cm3": 1.5e+19, "valence_top_at": "A", "distance_to_the_next_valence_band_eV": 1.42}, "ground_state": {"method": "r²SCAN", "program": "dft", "energy_above_hull_meV_per_atom": 75, "magnetic_order": "none"}, "notes_on_the_results": {"notes": ["The conduction band comes within 0.02 eV of its bottom at A too.", "The gap of these bands, 0.76 eV, is well under HSE06's with spin–orbit coupling, 1.58, so their edges may be other states than the real ones, or have other shapes.", "The remaining notes are on the crystal's structure and ground state.", "At its size, the gap in r²SCAN is typically 20 to 40% too narrow, by our tests, and can be under half the real one."], "on_the_method": {"known_error": "These bands' gap is far from HSE06's, which our tests don't cover, and a light band's mass can then be off by a factor of two or more."}}, "run_times": {"this_property": ["r²SCAN single point with band energies, 3 runs (9 atoms, 6×6×6 k-mesh): from 21 s (bands at 65 k-points) to 34 s (bands at 128 k-points) on 4 vCPUs (Intel Xeon), summing to 81 s.", "r²SCAN single point with band energies, 2 runs (9 atoms, 6×6×6 k-mesh, bands at 320 k-points): 12 to 13 s each on 16 vCPUs (Intel Xeon).", "BoltzTraP2, band interpolation and Boltzmann transport (9 atoms, 2 bands, 282 irreducible k-points): 6 s on 4 vCPUs (Intel Xeon).", "Together these used 12 vCPU-minutes."]}}